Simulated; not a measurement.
{"formula": "HgGeSe", "space_group": "Pmn2_1", "property": "effective masses", "method": {"name": "r²SCAN+rVV10 without spin–orbit coupling or phonons, as the bare bands' conductivity masses, averaged over each edge's carriers at 300 K", "program": "The DFT code and BoltzTraP2 26.3.1", "known_error": "In our tests against HSE06 with spin–orbit coupling, r²SCAN's mean masses were 8% off for the electrons of 12 semiconductors and 13% off for the holes of nine, which were mostly too light."}, "notes": ["A carrier's mass is the harmonic mean over directions.", "The distance to the next band is the least at one k-point, among the states within 0.1 eV of the edge.", "Spin–orbit coupling on its heavy atoms can change the masses markedly.", "Coordinates of k are in the reciprocal axes of the conventional cell."], "caution": "The crystal's structure or ground state is in some doubt; see the notes after the results.", "structure": {"cell": {"a": 3.643, "b": 7.457, "c": 5.806}, "sites": [["Hg", "2a", 0, 0.0284, 0], ["Ge", "2a", 0, 0.6318, 0.3525], ["Se", "2a", 0, 0.6027, 0.7949]], "relaxed_in": "r²SCAN+rVV10", "starting_structure": "a calculated one from the Alexandria database"}, "values": {"electron_mass_mₑ": 0.24, "electron_masses_by_direction_mₑ": {"along a": 0.16, "along b": 0.3, "along c": 0.36}, "electron_density_of_states_mass_mₑ": 0.64, "effective_density_of_conduction_states_at_300_K_per_cm3": 1.3e+19, "conduction_bottom_at": "zone-boundary point k = (0.5, 0, 0.5)", "distance_to_the_next_conduction_band_eV": 0.0, "hole_mass_mₑ": 0.53, "hole_masses_by_direction_mₑ": {"along b": 0.36, "along c": 0.52, "along a": 1.0}, "hole_density_of_states_mass_mₑ": 1.6, "effective_density_of_valence_states_at_300_K_per_cm3": 5.2e+19, "valence_top_at": "near k = (0.1, 0, 0.29)", "distance_to_the_next_valence_band_eV": 0.13}, "ground_state": {"method": "r²SCAN+rVV10", "program": "dft", "energy_above_hull_meV_per_atom": 83, "magnetic_order": "none"}, "notes_on_the_results": {"notes": ["Two bands meet at the conduction bottom.", "The remaining notes are on the crystal's structure and ground state.", "The crystal's relaxation moved far from the starting structure.", "Another structure of this formula, one from Alexandria in space group P2_1/m, lies 11 meV per atom below the crystal.", "In r²SCAN+rVV10, a gap as narrow as this crystal's is often half the real one, or less."]}, "run_times": {"this_property": ["r²SCAN+rVV10 single point with band energies, 2 runs (6 atoms, 144 k-points): 12 s (bands at 1 k-point) and 20 s (bands at 69 k-points) on 4 vCPUs (AMD EPYC).", "r²SCAN+rVV10 single point with band energies, 5 runs (6 atoms, 144 k-points): from 12 s (bands at 252 k-points) to 20 s (bands at 320 k-points) on 16 vCPUs, summing to 81 s.", "BoltzTraP2, band interpolation and Boltzmann transport (6 atoms, 4 bands, 805 irreducible k-points): 32 s on 4 vCPUs (AMD EPYC).", "Together these used 26 vCPU-minutes."]}}